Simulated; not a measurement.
{"material": "amorphous SiO₂/largely crystalline HfO₂ with an oxide layer of Sc, at 3.6×10¹⁴ cations/cm²", "family": "thinner and thicker dipole layers between amorphous silica and largely crystalline hafnia", "design": {"dopant": "Sc", "codopant": null, "share": 50, "cations": 4}, "added_cations_1e14_per_cm2": {"Sc": 3.63}, "method": "Learned potentials made this structure. NEP89 quenched the two films, and PET-MAD relaxed them, and then, with every mass set to 25 u, melted the middle of the stack at 5000 K, held it at 3200 K for 4.5 ps, cooled it to 1400 K in 9 ps and then to 100 K, and relaxed it. r²SCAN at 500 eV (PAW, Γ point, dipole correction) then relaxed it for up to 12 steps, towards 0.12 eV/Å. Atoms tagged 0 stayed where the potentials put them, and those tagged 2 moved as one body. The undoped stacks' and crystalline oxides' values were calculated beforehand in the DFT code, with the same PAW files. A threshold shift is the vacuum step of a blank, which is the same stack with a layer of HfO₂, less this stack's. The blank's layer has as many cations as this one. What HSE06 adds to the blank is taken from a blank with eight. No cell was tested for whether bonds still join the silica to the hafnia.", "check_against_measurements": "At this dose the method failed its check. With La, Al and Y, mean shifts from the blank were 0.165 V off, where predicting no shift gives 0.166, though the three came out in the measured order. From the stack with no layer, which wasn't the check's zero, they were 0.05 V off. The measured values were interpolated or scaled from other doses, and the other elements and quantities are unchecked at this one. Measured with Sc alone, in other stacks: −0.05 V for a whole film of its oxide, with fixed charge taken out (Adachi et al., ECS Transactions 11(4), 157, 2007).", "limits": "There is no silicon channel, gate metal or fixed charge, and the layer was put at the interface by hand. The potentials have no explicit long-range electrostatics. PET-MAD's energies favour large dipoles more than r²SCAN's do, so it probably exaggerates differences between layers. The slab's free faces can set its gap. The melt's height is fixed by an assumed volume for each oxide, which the added thickness mostly repeats.", "note": "This is one small glass. Its step scatters from glass to glass by 0.6 to 1.2 V, depending on the layer, so only the mean of many is a prediction. A state's shares are as the DFT code divides it among the atoms, and another division would give other shares.", "zero_of_the_shifts": "The blank only adds HfO₂ to HfO₂, which should shift nothing, yet its vacuum step lies 0.21 ± 0.05 V from that of the stack with no layer, for an unknown cause. So the zero of these shifts is unsure by about that much, and those from the blank were mostly more negative than the measured ones. This layer's mean shift is negative from the blank and positive from the stack with no layer, so the calculation doesn't show which way it moves a threshold.", "threshold_shift_of_all_cells_V": {"mean": -0.007, "standard_error": 0.067, "cells": 128, "mean_from_the_stack_with_no_layer": 0.206}, "r2SCAN": {"vacuum_step_hafnia_less_silica_eV": -1.528, "slab_gap_eV": 4.45, "highest_filled_state_shares": {"Si": 0.0, "O": 0.95, "Hf": 0.03, "Sc": 0.02}, "lowest_empty_state_shares": {"Si": 0.0, "O": 0.43, "Hf": 0.55, "Sc": 0.02}, "threshold_shift_V": 0.19, "largest_force_left_eV_per_angstrom": 0.068, "dopants": {"Sc": {"effective_coordination_number": 4.56, "oxygen_bond_angstrom": 2.064, "share_of_its_oxygens_on_Si": 0.44, "share_of_its_oxygens_on_Hf": 0.67}}, "Si_O_Si_bridges": 44, "oxygens_on_one_Si": 8, "O_O_bonds": 0}, "structure_from_the_learned_potentials": {"cell_angstrom": [10.5, 10.5, 27.0], "elements": "Si O O O O Si Si O O O Si O Si O O Si Si O Si Si O O O O O O O Si O O Si O O O O O O O Si O Si Si O O Si O Si O O O O Si O O O O Si O O O Si O O Si O O Si O O Si Si Si O O O O Hf O O Hf Hf O O O O O Hf O O O O O Hf O O O Hf O O O O O O Hf O O Hf Hf Hf O O O O O Hf O O Hf Hf Hf O O Hf O O Hf O O O O Hf Hf O O Hf O Hf O Hf Hf O Hf Hf O O O Sc O O Sc O O Sc Sc", "tags": "1111101001001000110101010100110100111100100110101001001000011110010110111121112112111211121211222122111121221212211111122222212121221122221222221111111111", "positions_angstrom": [[0.22, 2.409, 11.686], [6.619, 8.832, 12.056], [2.627, 8.291, 9.997], [8.963, 9.718, 12.287], [6.224, 6.476, 13.335], [1.683, 9.349, 5.726], [9.175, 6.893, 9.436], [3.358, 4.165, 8.322], [4.925, 0.256, 5.484], [8.351, 8.105, 10.141], [9.61, 0.079, 5.911], [5.833, 0.377, 7.951], [3.331, 1.528, 11.152], [0.012, 7.313, 8.603], [5.95, 8.423, 5.155], [5.747, 9.278, 8.221], [8.182, 1.673, 9.804], [1.463, 6.04, 12.464], [7.364, 8.308, 5.999], [6.245, 2.466, 11.971], [2.105, 6.207, 7.57], [0.009, 3.983, 11.764], [8.967, 1.576, 5.733], [1.73, 8.136, 15.557], [4.511, 8.769, 7.275], [5.324, 8.693, 9.66], [7.072, 8.589, 7.582], [4.584, 9.181, 5.681], [7.751, 0.092, 10.113], [3.14, 10.428, 11.291], [1.116, 0.447, 8.032], [4.682, 1.94, 11.935], [8.209, 4.13, 6.423], [3.106, 8.949, 5.003], [9.962, 7.491, 13.538], [9.751, 6.123, 10.738], [6.98, 2.512, 10.502], [6.114, 4.029, 12.4], [8.014, 2.541, 6.655], [8.266, 6.064, 8.323], [7.859, 9.306, 11.11], [0.682, 6.831, 7.198], [0.907, 7.991, 6.12], [1.851, 2.15, 11.55], [5.526, 7.912, 12.862], [1.533, 2.036, 8.017], [10.264, 8.979, 12.983], [8.243, 2.182, 8.227], [1.561, 5.159, 9.978], [2.145, 10.183, 7.038], [6.48, 2.259, 6.247], [1.925, 9.552, 10.695], [10.131, 0.107, 7.468], [10.202, 5.732, 6.542], [10.393, 1.822, 13.174], [7.892, 6.78, 5.83], [8.597, 5.654, 6.773], [3.987, 2.076, 7.057], [8.492, 9.428, 5.591], [7.256, 4.74, 14.657], [0.614, 5.393, 11.277], [3.99, 6.291, 9.446], [9.659, 1.86, 10.545], [5.31, 1.259, 6.688], [0.48, 10.253, 5.032], [3.594, 1.901, 9.612], [3.064, 2.584, 8.255], [1.14, 10.385, 9.553], [4.42, 7.481, 11.762], [2.675, 5.5, 8.89], [4.124, 7.701, 10.2], [5.885, 4.871, 13.744], [7.526, 8.449, 14.785], [10.281, 5.164, 14.966], [1.936, 9.411, 20.183], [7.201, 1.617, 12.956], [7.034, 9.649, 16.241], [5.415, 5.746, 16.453], [8.935, 9.411, 20.181], [3.506, 9.459, 15.386], [1.996, 6.845, 17.744], [3.687, 9.085, 21.996], [2.068, 0.138, 16.432], [6.817, 8.235, 17.805], [0.223, 0.171, 18.315], [1.932, 1.438, 19.981], [0.309, 4.172, 16.661], [0.363, 5.445, 18.224], [3.649, 5.52, 18.326], [5.435, 4.159, 20.181], [5.827, 3.142, 16.876], [8.936, 4.163, 20.185], [5.261, 6.973, 17.968], [0.3, 7.965, 17.823], [3.685, 1.392, 21.936], [0.184, 6.644, 21.946], [3.687, 0.024, 20.465], [3.614, 2.768, 17.817], [7.186, 6.643, 21.941], [1.937, 4.163, 20.18], [2.156, 5.509, 16.188], [3.674, 8.033, 17.377], [3.644, 0.325, 18.459], [5.247, 1.389, 17.851], [0.188, 3.833, 21.995], [8.91, 9.296, 17.026], [5.435, 7.939, 21.571], [0.185, 0.026, 20.466], [7.223, 4.571, 16.692], [7.184, 3.833, 21.997], [0.294, 2.69, 18.124], [0.185, 9.087, 21.994], [8.933, 1.439, 19.985], [10.256, 1.12, 15.949], [3.889, 4.291, 16.458], [1.882, 2.922, 15.958], [8.81, 3.382, 16.886], [9.11, 1.434, 17.61], [8.753, 7.426, 18.003], [8.935, 7.939, 21.572], [8.937, 6.69, 19.987], [3.687, 6.643, 21.943], [5.435, 2.687, 21.571], [5.433, 1.438, 19.985], [0.185, 1.393, 21.938], [1.958, 1.573, 17.883], [7.184, 9.084, 21.996], [10.474, 9.893, 14.308], [5.433, 6.686, 19.988], [7.158, 0.587, 18.242], [8.936, 2.688, 21.571], [1.935, 7.94, 21.575], [8.513, 6.353, 16.398], [7.185, 5.653, 18.422], [0.186, 5.278, 20.472], [5.436, 9.409, 20.179], [3.686, 5.277, 20.47], [7.186, 1.392, 21.942], [0.35, 9.526, 16.439], [7.186, 5.275, 20.47], [1.934, 6.69, 19.99], [1.936, 2.688, 21.567], [7.187, 0.026, 20.468], [3.685, 3.834, 21.995], [4.762, 8.528, 14.136], [5.115, 10.458, 16.313], [1.393, 1.353, 14.645], [4.523, 4.422, 14.492], [2.895, 0.262, 14.092], [1.148, 6.388, 14.352], [0.942, 9.066, 11.887], [7.805, 0.905, 15.748], [8.297, 6.652, 14.437], [8.722, 0.917, 13.986]]}, "structure_after_r2SCAN": {"cell_angstrom": [10.5, 10.5, 27.0], "elements": "Si O O O O Si Si O O O Si O Si O O Si Si O Si Si O O O O O O O Si O O Si O O O O O O O Si O Si Si O O Si O Si O O O O Si O O O O Si O O O Si O O Si O O Si O O Si Si Si O O O O Hf O O Hf Hf O O O O O Hf O O O O O Hf O O O Hf O O O O O O Hf O O Hf Hf Hf O O O O O Hf O O Hf Hf Hf O O Hf O O Hf O O O O Hf Hf O O Hf O Hf O Hf Hf O Hf Hf O O O Sc O O Sc O O Sc Sc", "tags": "1111101001001000110101010100110100111100100110101001001000011110010110111121112112111211121211222122111121221212211111122222212121221122221222221111111111", "positions_angstrom": [[0.227, 2.461, 11.604], [6.584, 8.966, 11.976], [2.617, 8.338, 9.937], [8.969, 9.813, 12.176], [6.213, 6.637, 13.23], [1.683, 9.349, 5.726], [9.158, 6.92, 9.42], [3.358, 4.165, 8.322], [4.925, 0.256, 5.484], [8.332, 8.142, 10.109], [9.61, 0.079, 5.911], [5.833, 0.377, 7.951], [3.35, 1.565, 11.141], [0.012, 7.313, 8.603], [5.95, 8.423, 5.155], [5.747, 9.278, 8.221], [8.168, 1.716, 9.787], [1.47, 6.12, 12.373], [7.364, 8.308, 5.999], [6.238, 2.579, 11.913], [2.105, 6.207, 7.57], [0.014, 4.028, 11.724], [8.967, 1.576, 5.733], [1.69, 8.301, 15.488], [4.511, 8.769, 7.275], [5.32, 8.682, 9.648], [7.072, 8.589, 7.582], [4.584, 9.181, 5.681], [7.725, 0.145, 10.051], [3.185, 10.461, 11.256], [1.116, 0.447, 8.032], [4.682, 2.036, 11.92], [8.209, 4.13, 6.423], [3.106, 8.949, 5.003], [9.947, 7.615, 13.434], [9.722, 6.162, 10.731], [6.964, 2.578, 10.446], [6.104, 4.163, 12.279], [8.014, 2.541, 6.655], [8.266, 6.064, 8.323], [7.847, 9.371, 11.042], [0.682, 6.831, 7.198], [0.907, 7.991, 6.12], [1.857, 2.187, 11.495], [5.498, 8.074, 12.806], [1.533, 2.036, 8.017], [10.251, 9.103, 12.902], [8.243, 2.182, 8.227], [1.521, 5.151, 9.928], [2.145, 10.183, 7.038], [6.48, 2.259, 6.247], [1.956, 9.6, 10.671], [10.131, 0.107, 7.468], [10.202, 5.732, 6.542], [10.38, 1.888, 13.079], [7.892, 6.78, 5.83], [8.597, 5.654, 6.773], [3.987, 2.076, 7.057], [8.492, 9.428, 5.591], [7.24, 4.905, 14.524], [0.598, 5.436, 11.227], [3.968, 6.288, 9.5], [9.658, 1.906, 10.488], [5.31, 1.259, 6.688], [0.48, 10.253, 5.032], [3.62, 1.903, 9.596], [3.064, 2.584, 8.255], [1.131, 10.42, 9.558], [4.343, 7.614, 11.772], [2.675, 5.5, 8.89], [4.096, 7.73, 10.189], [5.873, 5.025, 13.61], [7.548, 8.709, 14.601], [10.228, 5.325, 14.819], [1.886, 9.702, 20.012], [7.205, 1.755, 12.899], [6.972, 9.861, 16.068], [5.388, 5.981, 16.277], [8.885, 9.702, 20.011], [3.473, 9.659, 15.292], [1.942, 7.094, 17.55], [3.637, 9.376, 21.825], [2.014, 0.349, 16.279], [6.756, 8.481, 17.621], [0.175, 0.426, 18.15], [1.882, 1.729, 19.811], [0.27, 4.382, 16.524], [0.326, 5.695, 18.048], [3.604, 5.78, 18.149], [5.386, 4.45, 20.011], [5.792, 3.386, 16.734], [8.886, 4.454, 20.014], [5.222, 7.203, 17.796], [0.244, 8.205, 17.699], [3.635, 1.683, 21.765], [0.134, 6.935, 21.776], [3.637, 0.315, 20.294], [3.574, 3.017, 17.662], [7.136, 6.934, 21.77], [1.887, 4.454, 20.01], [2.112, 5.707, 16.028], [3.642, 8.281, 17.229], [3.599, 0.585, 18.286], [5.216, 1.637, 17.685], [0.138, 4.124, 21.824], [8.852, 9.536, 16.875], [5.385, 8.229, 21.401], [0.135, 0.317, 20.296], [7.19, 4.803, 16.546], [7.134, 4.124, 21.826], [0.257, 2.925, 17.966], [0.135, 9.377, 21.824], [8.883, 1.73, 19.814], [10.2, 1.342, 15.774], [3.858, 4.52, 16.31], [1.847, 3.125, 15.806], [8.759, 3.609, 16.771], [9.047, 1.664, 17.449], [8.702, 7.677, 17.836], [8.885, 8.23, 21.402], [8.887, 6.981, 19.817], [3.637, 6.934, 21.773], [5.385, 2.978, 21.4], [5.383, 1.729, 19.815], [0.135, 1.684, 21.767], [1.923, 1.811, 17.716], [7.134, 9.375, 21.825], [10.44, 10.016, 14.221], [5.383, 6.977, 19.817], [7.107, 0.831, 18.106], [8.886, 2.978, 21.4], [1.885, 8.231, 21.405], [8.469, 6.59, 16.24], [7.129, 5.92, 18.256], [0.136, 5.569, 20.302], [5.387, 9.7, 20.009], [3.636, 5.567, 20.3], [7.136, 1.683, 21.772], [0.298, 9.741, 16.313], [7.136, 5.566, 20.299], [1.884, 6.981, 19.82], [1.886, 2.979, 21.397], [7.137, 0.317, 20.298], [3.635, 4.125, 21.825], [4.778, 8.693, 14.106], [5.072, 10.697, 16.161], [1.389, 1.549, 14.515], [4.5, 4.602, 14.348], [2.886, 0.437, 13.965], [1.116, 6.539, 14.237], [0.984, 9.145, 11.877], [7.748, 1.128, 15.65], [8.249, 6.853, 14.285], [8.719, 1.037, 13.923]]}, "run_times": ["melt and quench of 2 cells with the learned potential PET-MAD, 64 runs (154 atoms): 1,883 to 4,346 s each on 4 vCPUs (AMD EPYC, Intel Xeon).", "r²SCAN relaxation, 128 runs (154 atoms): 101 to 874 s each on 16 vCPUs (AMD EPYC, Intel Xeon).", "HSE06 single point, 4 runs (154 atoms): 328 to 434 s each on 16 vCPUs (AMD EPYC)."]}